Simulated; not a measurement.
{"formula": "SnNb2O6", "space_group": "R3", "property": "infrared spectrum", "method": {"name": "r²SCAN, from the harmonic vibrations at Γ and the Born charges", "program": "dft", "known_error": "In our tests of r²SCAN on 200 measured infrared and Raman lines of 41 crystals, half of the frequencies were within 1.6% and nine in ten within 7%, soft ones worst, but no intensity was compared with a measurement."}, "notes": ["By symmetry, the optical modes are 26A + 26E, seen in both Raman and infrared spectra.", "Only a few kinds of bond are examined in naming a mode's motion, so it may also stretch others.", "The lines are at their harmonic, transverse frequencies. Stability away from Γ wasn't calculated. Intensities are areas, averaged over directions and for a mole of the formula as it's written. A relative one has the largest as 100. Brackets give the direction of the field that is absorbed. Only the main shares of the kinetic energy are given.", "The values leave out spin–orbit coupling.", "The remaining notes are on the crystal's structure and ground state.", "The gap in r²SCAN is typically 20 to 30% too narrow, by our tests."], "caution": "Some of these results are doubtful; see the notes after them.", "values": {"infrared_active_lines": 52, "strongest_line_cm-1": 641, "its_intensity_km_per_mol": 3215, "total_intensity_km_per_mol": 17149, "highest_polar_longitudinal_frequency_cm-1": 937, "lines": [{"frequency_cm-1": 9, "symmetry": "E (⊥ c)", "relative_intensity": 10, "raman_active": true, "kinetic_energy": "Sn 90%"}, {"frequency_cm-1": 87, "symmetry": "A (∥ c)", "relative_intensity": 0, "raman_active": true, "kinetic_energy": "Nb 91%"}, {"frequency_cm-1": 90, "symmetry": "E (⊥ c)", "relative_intensity": 1, "raman_active": true, "kinetic_energy": "Sn 83%"}, {"frequency_cm-1": 93, "symmetry": "A (∥ c)", "relative_intensity": 0, "raman_active": true, "kinetic_energy": "Sn 65%, Nb 21%"}, {"frequency_cm-1": 99, "symmetry": "A (∥ c)", "relative_intensity": 1, "raman_active": true, "kinetic_energy": "Nb 82%"}, {"frequency_cm-1": 106, "symmetry": "E (⊥ c)", "relative_intensity": 16, "raman_active": true, "kinetic_energy": "Sn 57%, O 28%"}, {"frequency_cm-1": 114, "symmetry": "E (⊥ c)", "relative_intensity": 2, "raman_active": true, "kinetic_energy": "O 71%, Nb 19%"}, {"frequency_cm-1": 117, "symmetry": "A (∥ c)", "relative_intensity": 0, "raman_active": true, "kinetic_energy": "Sn 70%, O 18%"}, {"frequency_cm-1": 138, "symmetry": "A (∥ c)", "relative_intensity": 0, "raman_active": true, "kinetic_energy": "Nb 86%"}, {"frequency_cm-1": 148, "symmetry": "A (∥ c)", "relative_intensity": 0, "raman_active": true, "kinetic_energy": "O 56%, Sn 35%"}, {"frequency_cm-1": 167, "symmetry": "E (⊥ c)", "relative_intensity": 1, "raman_active": true, "kinetic_energy": "O 73%, Nb 26%"}, {"frequency_cm-1": 170, "symmetry": "A (∥ c)", "relative_intensity": 0, "raman_active": true, "kinetic_energy": "Sn 44%, O 34%, Nb 22%"}, {"frequency_cm-1": 173, "symmetry": "E (⊥ c)", "relative_intensity": 12, "raman_active": true, "kinetic_energy": "O 60%, Nb 39%"}, {"frequency_cm-1": 193, "symmetry": "E (⊥ c)", "relative_intensity": 4, "raman_active": true, "kinetic_energy": "Nb 62%, O 31%"}, {"frequency_cm-1": 206, "symmetry": "A (∥ c)", "relative_intensity": 0, "raman_active": true, "kinetic_energy": "O 87%"}, {"frequency_cm-1": 211, "symmetry": "A (∥ c)", "relative_intensity": 2, "raman_active": true, "kinetic_energy": "O 86%"}, {"frequency_cm-1": 214, "symmetry": "E (⊥ c)", "relative_intensity": 1, "raman_active": true, "kinetic_energy": "Nb 50%, O 42%"}, {"frequency_cm-1": 225, "symmetry": "E (⊥ c)", "relative_intensity": 5, "raman_active": true, "kinetic_energy": "O 53%, Nb 44%"}, {"frequency_cm-1": 238, "symmetry": "E (⊥ c)", "relative_intensity": 30, "raman_active": true, "kinetic_energy": "O 75%, Nb 24%"}, {"frequency_cm-1": 242, "symmetry": "A (∥ c)", "relative_intensity": 0, "raman_active": true, "kinetic_energy": "O 65%, Nb 33%"}, {"frequency_cm-1": 248, "symmetry": "E (⊥ c)", "relative_intensity": 48, "raman_active": true, "kinetic_energy": "O 60%, Nb 38%"}, {"frequency_cm-1": 251, "symmetry": "A (∥ c)", "relative_intensity": 5, "raman_active": true, "kinetic_energy": "O 84%"}, {"frequency_cm-1": 263, "symmetry": "A (∥ c)", "relative_intensity": 4, "raman_active": true, "kinetic_energy": "O 93%"}, {"frequency_cm-1": 278, "symmetry": "E (⊥ c)", "relative_intensity": 16, "raman_active": true, "kinetic_energy": "O 67%, Nb 31%"}, {"frequency_cm-1": 287, "symmetry": "E (⊥ c)", "relative_intensity": 14, "raman_active": true, "kinetic_energy": "O 78%, Nb 21%"}, {"frequency_cm-1": 310, "symmetry": "A (∥ c)", "relative_intensity": 1, "raman_active": true, "kinetic_energy": "O 91%"}, {"frequency_cm-1": 314, "symmetry": "A (∥ c)", "relative_intensity": 25, "raman_active": true, "kinetic_energy": "O 77%, Nb 19%"}, {"frequency_cm-1": 316, "symmetry": "E (⊥ c)", "relative_intensity": 3, "raman_active": true, "kinetic_energy": "O 86%"}, {"frequency_cm-1": 336, "symmetry": "E (⊥ c)", "relative_intensity": 20, "raman_active": true, "kinetic_energy": "O 92%"}, {"frequency_cm-1": 356, "symmetry": "E (⊥ c)", "relative_intensity": 21, "raman_active": true, "kinetic_energy": "O 79%, Nb 21%"}, {"frequency_cm-1": 357, "symmetry": "A (∥ c)", "relative_intensity": 1, "raman_active": true, "kinetic_energy": "O 73%, Nb 26%"}, {"frequency_cm-1": 372, "symmetry": "E (⊥ c)", "relative_intensity": 19, "raman_active": true, "kinetic_energy": "O 82%, Nb 17%"}, {"frequency_cm-1": 378, "symmetry": "A (∥ c)", "relative_intensity": 3, "raman_active": true, "kinetic_energy": "O 82%, Nb 17%"}, {"frequency_cm-1": 402, "symmetry": "A (∥ c)", "relative_intensity": 3, "raman_active": true, "kinetic_energy": "O 90%"}, {"frequency_cm-1": 403, "symmetry": "E (⊥ c)", "relative_intensity": 1, "raman_active": true, "kinetic_energy": "O 68%, Nb 32%"}, {"frequency_cm-1": 419, "symmetry": "A (∥ c)", "relative_intensity": 0, "raman_active": true, "kinetic_energy": "O 65%, Nb 33%"}, {"frequency_cm-1": 420, "symmetry": "E (⊥ c)", "relative_intensity": 0, "raman_active": true, "kinetic_energy": "O 66%, Nb 34%"}, {"frequency_cm-1": 442, "symmetry": "A (∥ c)", "relative_intensity": 0, "raman_active": true, "kinetic_energy": "O 98%", "motion": "stretches Nb–O"}, {"frequency_cm-1": 461, "symmetry": "E (⊥ c)", "relative_intensity": 0, "raman_active": true, "kinetic_energy": "O 94%"}, {"frequency_cm-1": 466, "symmetry": "A (∥ c)", "relative_intensity": 0, "raman_active": true, "kinetic_energy": "O 72%, Nb 26%"}, {"frequency_cm-1": 486, "symmetry": "E (⊥ c)", "relative_intensity": 47, "raman_active": true, "kinetic_energy": "O 96%", "motion": "stretches Nb–O"}, {"frequency_cm-1": 497, "symmetry": "E (⊥ c)", "relative_intensity": 10, "raman_active": true, "kinetic_energy": "O 97%", "motion": "stretches Nb–O"}, {"frequency_cm-1": 517, "symmetry": "A (∥ c)", "relative_intensity": 11, "raman_active": true, "kinetic_energy": "O 86%"}, {"frequency_cm-1": 579, "symmetry": "A (∥ c)", "relative_intensity": 0, "raman_active": true, "kinetic_energy": "O 97%", "motion": "stretches Nb–O"}, {"frequency_cm-1": 589, "symmetry": "A (∥ c)", "relative_intensity": 0, "raman_active": true, "kinetic_energy": "O 97%", "motion": "stretches Nb–O"}, {"frequency_cm-1": 641, "symmetry": "A (∥ c)", "relative_intensity": 100, "raman_active": true, "kinetic_energy": "O 93%", "motion": "stretches Nb–O"}, {"frequency_cm-1": 668, "symmetry": "A (∥ c)", "relative_intensity": 8, "raman_active": true, "kinetic_energy": "O 92%", "motion": "stretches Nb–O"}, {"frequency_cm-1": 671, "symmetry": "E (⊥ c)", "relative_intensity": 65, "raman_active": true, "kinetic_energy": "O 90%", "motion": "stretches Nb–O"}, {"frequency_cm-1": 699, "symmetry": "E (⊥ c)", "relative_intensity": 1, "raman_active": true, "kinetic_energy": "O 88%", "motion": "stretches Nb–O"}, {"frequency_cm-1": 872, "symmetry": "A (∥ c)", "relative_intensity": 0, "raman_active": true, "kinetic_energy": "O 99%", "motion": "stretches Nb–O"}, {"frequency_cm-1": 888, "symmetry": "E (⊥ c)", "relative_intensity": 15, "raman_active": true, "kinetic_energy": "O 92%", "motion": "stretches Nb–O"}, {"frequency_cm-1": 937, "symmetry": "E (⊥ c)", "relative_intensity": 0, "raman_active": true, "kinetic_energy": "O 95%", "motion": "stretches Nb–O"}]}, "structure": {"cell": {"a": 10.56, "c": 11.664}, "sites": [["Sn", "3a", 0, 0, 0], ["Sn", "3a", 0, 0, 0.2713], ["Sn", "3a", 0, 0, 0.6055], ["Nb", "9b", 0.0043, 0.6559, 0.8281], ["Nb", "9b", 0.0184, 0.3386, 0.1247], ["O", "9b", 0.021, 0.5101, 0.4444], ["O", "9b", 0.0517, 0.3803, 0.9737], ["O", "9b", 0.0519, 0.676, 0.9789], ["O", "9b", 0.0891, 0.1781, 0.1266], ["O", "9b", 0.1793, 0.3599, 0.5034], ["O", "9b", 0.1987, 0.0998, 0.5029]], "relaxed_in": "r²SCAN", "starting_structure": "a guess, made by putting other elements into another crystal's structure, and relaxing or resizing it with learned potentials"}, "ground_state": {"method": "r²SCAN", "program": "dft", "energy_above_hull_meV_per_atom": 29, "magnetic_order": "none"}, "notes_on_the_results": {"notes": ["The Born charges, as means over directions and each element's atoms, are 3.03 for Sn, 7.25 for Nb and −2.92 for O. A line's dipole needn't follow from the mean Born charges, since their principal values run from −6.79 to −1.08 for O.", "The polar mode at 9 cm⁻¹ is so soft that a small error in the forces would move it far.", "The lowest vibration at Γ, at 9 cm⁻¹, is too near zero to tell whether the crystal would distort.", "The stiffness against its softest strain is too small, or too uncertain, to tell whether the structure is mechanically stable.", "The remaining notes are on the crystal's structure and ground state.", "The crystal lies 29 meV per atom above another structure of this formula, a measured one (COD 9004194) in space group C2/c."]}, "run_times": {"this_property": ["r²SCAN DFPT Γ-point phonons, permittivity and Born charges with their ground state (27 atoms, 54 k-points, further k-points of its own for the field's response): 4.5 min on 16 vCPUs (Intel Xeon)."]}}